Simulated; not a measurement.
{"formula": "Ca2In3Sn3", "space_group": "Pmmm", "property": "Mössbauer parameters", "of": {"nucleus": "119Sn"}, "method": {"name": "r²SCAN", "program": "dft", "known_error": "In our tests its isomer shifts missed 27 measured ones by 0.12 mm/s on average, and its splittings were typically a quarter off, and too large for tin(II)."}, "notes": ["The parameters are for atoms at rest. Velocities are for the γ ray of 23.87 keV. The splitting has the sign of eQVzz, for the excited level's tabulated quadrupole moment Q of −132 mb (Stone, IAEA, INDC(NDS)-0833, 2021). A site's number counts its element's sites in the structure's order.", "The isomer shift is against CaSnO₃ or SnO₂, from the density at the nucleus by a straight line that is fitted to the measured shifts of 27 sites. How well it ranks similar crystals hasn't been tested.", "Spin–orbit coupling is left out, which can move the gradients at and beside In and Sn. In our tests it moved some heavy elements' by next to nothing, and Bi's in Bi₂Se₃ by over half.", "The remaining notes are on the crystal's structure and ground state.", "r²SCAN puts grey tin, the reference for Sn, about 0.1 eV per atom too far below white tin, the metal (against the real difference in Mehl et al., arXiv:2010.07168). So a metal's formation energy can be about 0.1 eV too high for each Sn atom, as our fit to measured intermetallics also finds, with a wide scatter. That changes its energy above the hull only where elemental Sn is a competing phase."], "values": {"sites": {"Sn1": {"isomer_shift_mm_per_s": 2.46, "quadrupole_splitting_mm_per_s": -1.43, "Vzz_1e21_V_per_m2": 17.2, "asymmetry": 0.07, "Vzz_axis": "along b"}, "Sn2": {"isomer_shift_mm_per_s": 2.54, "quadrupole_splitting_mm_per_s": -1.47, "Vzz_1e21_V_per_m2": 17.2, "asymmetry": 0.44, "Vzz_axis": "along b"}, "Sn3": {"isomer_shift_mm_per_s": 2.5, "quadrupole_splitting_mm_per_s": -0.95, "Vzz_1e21_V_per_m2": 11.5, "asymmetry": 0.09, "Vzz_axis": "along a"}}, "mean_isomer_shift_mm_per_s": 2.5}, "structure": {"cell": {"a": 4.658, "b": 4.872, "c": 9.24}, "sites": [["Ca", "2q", 0, 0, 0.2513], ["In", "1e", 0, 0.5, 0], ["In", "2t", 0.5, 0.5, 0.2473], ["Sn", "1b", 0.5, 0, 0], ["Sn", "1d", 0.5, 0, 0.5], ["Sn", "1g", 0, 0.5, 0.5]], "relaxed_in": "r²SCAN", "starting_structure": "a calculated one, made by putting other elements into a structure from the Materials Project or the Crystallography Open Database and relaxing it with the learned potential PET-OMat"}, "ground_state": {"method": "r²SCAN", "program": "dft", "energy_above_hull_meV_per_atom": 42, "magnetic_order": "none"}, "notes_on_the_results": {"notes": ["By Löwdin's projections, Sn1's valence shell holds 1.48 s and 2.61 p electrons, of which the p orbital along the axis of Vzz holds 0.71 electrons, and the two across it 0.95 each on average; Sn2's valence shell holds 1.53 s and 2.59 p electrons, of which the p orbital along the axis of Vzz holds 0.71 electrons, and the two across it 0.94 each on average; Sn3's valence shell holds 1.51 s and 2.56 p electrons, of which the p orbital along the axis of Vzz holds 0.74 electrons, and the two across it 0.91 each on average. These counts move charge from anions to cations, so they compare only between sites with like neighbours, and to about 0.03 electron. In our tests such counts followed large changes of a gradient, but not always those of about 10%. In a few test crystals an s electron was worth about +3.6 mm/s of shift, and a p electron −0.4."]}, "run_times": {"this_property": ["r²SCAN single point with electric field gradients, 2 runs (8 atoms): 13 s (900 k-points) and 17 s (1,872 k-points) on 16 vCPUs (AMD EPYC).", "r²SCAN single point (8 atoms, 450 k-points): 31 s on 4 vCPUs (AMD EPYC).", "Together these used 10 vCPU-minutes."]}}